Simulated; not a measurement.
{"formula": "GeSb2Te4", "space_group": "R3m", "property": "doping limits", "method": {"name": "r²SCAN+rVV10 supercells of the charged native defects, at one k-point, corrected for their size, and set against HSE06's band edges", "program": "VASP 6.6.1, with our DFT code for the band edges and the permittivity, and pydefect 0.10.1 for the correction", "known_error": "Where two crystals' limits differed by 0.75 eV or more, the one with the lower value had reached the higher measured carrier density in 26 of 26 p-type pairs, mostly against three oxides, and 36 of 47 n-type ones, and in wide gaps the limits can be too hopeful by 0.7 eV or more."}, "notes": ["A limit is the Fermi level at which the first of these native defects costs nothing, and says nothing of whether a dopant dissolves or is shallow.", "The remaining notes are on the crystal's structure and ground state.", "Without spin–orbit coupling, a narrow gap in r²SCAN+rVV10 of a compound of Sb, Te, Hg or Tl can be too wide as well as too narrow.", "With spin–orbit coupling a gap in r²SCAN+rVV10 is usually too narrow, so it needn't be nearer the real one than the gap without."], "caution": "Some of these results are doubtful; see the notes after them.", "structure": {"cell": {"a": 4.243, "c": 41.948}, "sites": [["Ge", "3a", 0, 0, 0], ["Sb", "3a", 0, 0, 0.1452], ["Sb", "3a", 0, 0, 0.5739], ["Te", "3a", 0, 0, 0.2821], ["Te", "3a", 0, 0, 0.4379], ["Te", "3a", 0, 0, 0.7], ["Te", "3a", 0, 0, 0.8603]], "relaxed_in": "r²SCAN+rVV10", "starting_structure": "a calculated one from the Materials Project"}, "values": {"host_band_gap_eV": 0.4, "p_type_limit_above_valence_band_eV": -0.04, "n_type_limit_below_conduction_band_eV": 0.56, "growth_for_these_limits": "the only one that competing phases leave"}, "ground_state": {"method": "r²SCAN+rVV10", "program": "our DFT code", "energy_above_hull_meV_per_atom": 15, "magnetic_order": "none"}, "notes_on_the_results": {"notes": ["Its two limits cross in one growth, so at every Fermi level some native defect's formation energy is below zero, and by these energies the crystal would disorder or decompose in that growth.", "The limits are from vacancies of Ge, Sb and Te; interstitial Ge, Sb and Te; the antisites Te on Sb, Te on Ge, Sb on Ge, Ge on Sb, Sb on Te and Ge on Te. Of the sites of Te, only three were calculated. Net charges are in brackets, with any spin. With its electrons paired, each is taken at its usual charges. Unpaired electrons are tried where one of those states has a level for them. A listed state needn't be the defect's stable one anywhere in the gap, and at a high charge may include carriers that the host traps beside it. The supercell has 49 atoms, and its images lie 11.2 Å apart. There, at one mean-value k-point, away from Γ, VASP relaxed 43 defect structures with PBEsol, and then, with r²SCAN+rVV10, each defect's best at each charge that it held. A relaxation stops, often at its first step in the second functional, once it is predicted to gain under 4 meV more in the first or 8 meV in the second, and that gain is counted. One that runs out of steps may have up to 50 meV left. The size correction (after Kumagai and Oba) uses a static permittivity of 34 to 156 by axis, from our DFT code's perturbation theory with r²SCAN. That functional gives this crystal a direct gap of only 0.25 eV, so the permittivity is a rough one, from a coarse k-mesh that avoids the points of high symmetry.", "Aligned by the mean electrostatic potential, HSE06's valence-band top lies 0.05 eV below r²SCAN+rVV10's, and its conduction-band bottom 0.07 eV above r²SCAN+rVV10's, whose gap is 0.28 eV with the supercell's settings. Spin–orbit coupling is left out, and may narrow that gap by up to a few tenths of an eV. The chemical potentials are bounded by the crystal's competing phases, calculated in our DFT code with r²SCAN+rVV10 at 0 K. Any lower form of its own formula is ignored. These energies put the crystal 15 meV per atom above its competing phases of other formulas, which is within the functional's error, so it is taken as level with them, which narrows the chemical potentials' range or fixes them.", "p-type limit: −0.04 eV, counted from the valence-band top into the gap, and so inside the band. Only with the Fermi level there would Sb on Ge (+) cost nothing. By HSE06's edges that is too near the edge to tell whether p-type doping is hindered. This is with chemical potentials, counted from the elements at 0 K, of 0.00 eV for Ge, −0.11 eV for Sb and −0.14 eV for Te, in equilibrium with elemental Ge, solid GeSbTe₃ (structure by analogy) and solid GeSb₆Te₁₀ (structure by analogy). The limit depends on how stable solid GeSbTe₃ and solid GeSb₆Te₁₀ really are, for which only a predicted structure was used.", "In that growth, with the Fermi level at the valence-band top, the formation energies, in the order in which the donors would pin it, are 0.04 eV for Sb on Ge (+), 0.98 eV for Te on Ge (2+), 2.11 eV for interstitial Ge (4+), 1.99 eV for interstitial Sb (3+), 2.07 eV for interstitial Ge (3+, spin 1/2), 1.50 eV for interstitial Ge (2+), 1.60 eV for the Te vacancy (2+), 0.89 eV for Te on Sb (+) and 2.53 eV for interstitial Sb (2+, spin 1/2). Where a defect costs more at a greater charge, by these energies it never takes that charge with the Fermi level in the gap. Sb on Ge (+) has 6 Te at 2.92 to 3.32 Å, where Ge had 6 Te at 2.82 to 3.26 Å.", "n-type limit: 0.56 eV, counted from the conduction-band bottom into the gap. With the Fermi level there, Ge on Sb (−) costs nothing. This is in the same growth. The limit depends on how stable solid GeSbTe₃ and solid GeSb₆Te₁₀ really are, for which only a predicted structure was used.", "In that growth, with the Fermi level at the conduction-band bottom, the formation energies, in the order in which the acceptors would pin it, are −0.56 eV for Ge on Sb (−), −1.54 eV for the Sb vacancy (3−), −0.37 eV for Sb on Te (−), −0.87 eV for the Te vacancy (3−, spin 1/2), −0.48 eV for Ge on Te (2−), −0.22 eV for the Ge vacancy (2−), −0.09 eV for the Te vacancy (2−) and 3.40 eV for interstitial Te (2−). Ge on Sb (−) has 6 Te at 2.92 to 3.11 Å, where Sb had 6 Te at 3.00 to 3.14 Å.", "The Te vacancy (+), interstitial Sb (5+), interstitial Sb (4+), Sb on Ge (3+), Sb on Ge (2+) and Ge on Sb (+) are left out, since each doesn't hold that charge here, and takes electrons from the valence band or from distant atoms. Interstitial Te (−) is left out, since it doesn't hold that charge here, and gives electrons to the conduction band or to distant atoms. Whether a defect holds a charge was tested only in PBEsol or r²SCAN, so a state that is left out might be held with the Fermi level between r²SCAN's band edge and HSE06's. A hole or an electron in a wide orbital that is made of a band's own states is taken to move with that band's edge from r²SCAN to HSE06. The formation energies above include that change, which is 0.07 eV for interstitial Sb (2+, spin 1/2), 0.09 eV for interstitial Ge (4+), 0.05 eV for interstitial Ge (3+, spin 1/2), 0.09 eV for the Te vacancy (2−), 0.05 eV for the Te vacancy (3−, spin 1/2) and 0.15 eV for interstitial Te (2−).", "The remaining notes are on the crystal's structure and ground state.", "Another structure of this formula, one from Alexandria in space group R-3m, lies 7 meV per atom below the crystal."]}, "run_times": {"this_property": ["Our DFT code, r²SCAN single point, 2 runs (7 atoms): 5 s (49 k-points) and 8 s (196 k-points) on 4 vCPUs (AMD EPYC 9R45).", "Our DFT code, r²SCAN single point with band energies, 4 runs (7 atoms): from 6 s (121 k-points, bands at 3 k-points) to 14 s (121 k-points, bands at 88 k-points) on 4 vCPUs, summing to 39 s.", "Our DFT code, HSE06 single point with band energies, 2 runs (7 atoms, 100 k-points, bands at 3 k-points): 74 to 80 s each on 16 vCPUs (AMD EPYC).", "Our DFT code, r²SCAN DFPT permittivity and Born charges with their ground state (7 atoms, 49 k-points): 4.8 min on 4 vCPUs (Intel Xeon 6975P-C).", "Our DFT code, r²SCAN DFPT Γ-point phonons with their ground state (7 atoms, 49 k-points): 14 min on 4 vCPUs (AMD EPYC 9R45).", "pydefect, finite-size charge corrections, 60 runs: 2 to 3 s each on 4 vCPUs (Intel Xeon), summing to 2.0 min.", "Its runs, timed or not, include those on the perfect crystal, and any on an element, but not those behind its hull of competing phases."]}}